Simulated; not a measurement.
{"formula": "C11H12Cl2N2OS2", "space_group": "P-1", "property": "effective masses", "method": {"name": "r²SCAN+rVV10 without spin–orbit coupling or phonons, as the bare bands' conductivity masses, averaged over each edge's carriers at 300 K", "program": "The DFT code and BoltzTraP2 26.3.1"}, "notes": ["A carrier's mass is the harmonic mean over directions.", "The distance to the next band is the least at one k-point, among the states within 0.1 eV of the edge.", "A density-of-states mass gives the effective density of states at 300 K, and can lie under the conductivity mass where a band isn't parabolic.", "Coordinates of k are in the reciprocal axes of the conventional cell.", "The remaining notes are on the crystal's structure and ground state.", "In a crystal of molecules, the gap in r²SCAN+rVV10 was typically 35 to 45% narrower than by G₀W₀ in our tests."], "values": {"electron_mass_mₑ": 9.5, "electron_masses_by_direction_mₑ": {"at 7° from [10−1]": 5.2, "at 11° from b": 12, "at 16° from [101]": 26}, "electron_density_of_states_mass_mₑ": 8.5, "effective_density_of_conduction_states_at_300_K_per_cm3": 6.3e+20, "conduction_bottom_at": "zone-boundary point k = (0.5, 0.5, 0)", "distance_to_the_next_conduction_band_eV": 0.0, "hole_mass_mₑ": 7.4, "hole_masses_by_direction_mₑ": {"at 15° from b": 4.8, "at 19° from [01−1]": 8.0, "at 15° from the normal to the bc plane": 14}, "hole_density_of_states_mass_mₑ": 5.5, "effective_density_of_valence_states_at_300_K_per_cm3": 3.2e+20, "valence_top_at": "zone-boundary point k = (0.5, 0.5, 0)", "distance_to_the_next_valence_band_eV": 0.05}, "structure": {"cell": {"a": 8.769, "b": 8.965, "c": 10.069, "alpha": 66.56, "beta": 68.85, "gamma": 74.16}, "sites": [["C", "2i", 0.1079, 0.4683, 0.2339], ["C", "2i", 0.1245, 0.4003, 0.3789], ["C", "2i", 0.1305, 0.0236, 0.6521], ["C", "2i", 0.1842, 0.0676, 0.2], ["C", "2i", 0.2198, 0.5674, 0.1189], ["C", "2i", 0.2446, 0.1767, 0.815], ["C", "2i", 0.2521, 0.4324, 0.4106], ["C", "2i", 0.263, 0.3804, 0.5674], ["C", "2i", 0.3479, 0.5992, 0.1505], ["C", "2i", 0.3643, 0.5324, 0.2955], ["C", "2i", 0.3756, 0.8313, 0.5096], ["H", "2i", 0.006, 0.4473, 0.2101], ["H", "2i", 0.0335, 0.3271, 0.4681], ["H", "2i", 0.1366, 0.1869, 0.1298], ["H", "2i", 0.1887, 0.0753, 0.3037], ["H", "2i", 0.1792, 0.0724, 0.8882], ["H", "2i", 0.1943, 0.2783, 0.8591], ["H", "2i", 0.308, 0.0254, 0.1374], ["H", "2i", 0.376, 0.1412, 0.8094], ["H", "2i", 0.4075, 0.9406, 0.4125], ["H", "2i", 0.4017, 0.7224, 0.4776], ["H", "2i", 0.4426, 0.8134, 0.5885], ["H", "2i", 0.4643, 0.5574, 0.3192], ["O", "2i", 0.2995, 0.4744, 0.6095], ["N", "2i", 0.2228, 0.2301, 0.6651], ["N", "2i", 0.2542, 0.1013, 0.6056], ["S", "2i", 0.0646, 0.9125, 0.2391], ["S", "2i", 0.1569, 0.852, 0.6013], ["Cl", "2i", 0.1958, 0.6513, 0.9398], ["Cl", "2i", 0.4835, 0.7293, 0.0106]], "relaxed_in": "r²SCAN+rVV10", "starting_structure": "a measured one from the Crystallography Open Database"}, "ground_state": {"method": "r²SCAN+rVV10", "program": "dft", "energy_above_hull_meV_per_atom": 317, "magnetic_order": "none"}, "notes_on_the_results": {"notes": ["The remaining notes are on the crystal's structure and ground state.", "Its volume ends 5% smaller than in the measured structure from which it began. The calculation leaves out thermal and zero-point expansion."], "on_the_method": {"known_error": "We have no test on crystals of molecules or on bands as narrow as its electrons' and holes', whose masses depend strongly on the functional, and whose real carriers often hop as small polarons."}}, "run_times": {"this_property": ["r²SCAN+rVV10 single point with band energies, 5 runs (60 atoms, 3×3×3 k-mesh): from 13 s (bands at 21 k-points) to 1.9 min (bands at 279 k-points) on 16 vCPUs, summing to 5.3 min.", "BoltzTraP2, band interpolation and Boltzmann transport (60 atoms, 5 bands, 318 irreducible k-points): 6 s on 4 vCPUs (AMD EPYC).", "Together these used 86 vCPU-minutes."]}}